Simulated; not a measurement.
{"property": "hyperfine couplings of a paramagnetic defect, as ESR and ENDOR would see them", "host": "bixbyite Y₂O₃", "formula": "Y2O3", "defect": "Zn on a site of Y", "symbol": "Zn_Y", "charge": -2, "spin_S": "1/2", "lies_on": "site 2 of Y's 2 kinds (6 O at a mean 2.28 Å in the crystal)", "method": "Every coupling is calculated by DFT, and not measured, in the plane-wave PAW program VASP 6.6.1 (a patched build), with the tensors as in Szász, Hornos, Marsman and Gali (Phys. Rev. B 88, 075202). Each is under its method's name: the screened hybrid HSE06; DD-PBE0, an unscreened hybrid with a share of 1/ε∞ = 0.267 of exact exchange (with ε∞ from r²SCAN in our DFT code); the meta-GGA r²SCAN; or the GGA PBEsol. With less exact exchange a trapped carrier tends to spread further. The cell has 160 sites, on r²SCAN's lattice from our DFT code, with the Γ point alone, a cutoff of 400 eV and the PAW files O, Y_sv and Zn_GW. The starting structure and the spin came from an earlier search over sites, shapes and spins, in r²SCAN and HSE06 in our DFT code. HSE06 relaxed it at that spin, aiming at forces under 0.05 eV/Å. Each method was then made self-consistent at that one structure and spin, from HSE06's orbitals. The contact term includes VASP's perturbative term for the core's polarisation at O, which VASP finds with a GGA's potential in every method. It leaves out the frozen core's polarisation at Y and Zn. The calculation is scalar-relativistic, with no spin–orbit coupling, and so has no g shift and no orbital term. It has no vibrations either. Nuclear spins, moments and abundances are from EasySpin's table, after Stone (IAEA INDC(NDS)-0658 and 0650). For Zn the quadrupole moment is from Stone's later table (INDC(NDS)-0833).", "lab_check": "For nuclei other than transition-metal guests' own, the method passed its check against 73 measured couplings of 45 centres: HSE06's median error in a coupling's size was 7%, with 65 within 30%. DD-PBE0's was 7%, r²SCAN's 10% and PBEsol's 19%. HSE06's median error in 16 measured quadrupole couplings' sizes was 8%, and 58 of 71 centres had the point group of their source's model. Signs weren't checked, and many of the measured values were read from abstracts or from others' tables. Another 8 measured centres have no finished calculation.", "known_error": "In tests in HSE06 on a few centres, the largest coupling of the atom with the most spin changed by up to 7% in a cell twice as large (5 centres, in SiC, AlN, Si₃N₄ and HfO₂), by up to 3% with a higher cutoff and finer grids (9 centres), and by under 1% when relaxed further (10). In the first two of those tests, weaker couplings changed by up to 11% and 6%. All of those were at the Γ point. For five more centres in smaller cells of InGaZnO₄, In₂O₃ and ZnO, three of them at a mean-value point, the higher cutoff and finer grids changed none by over 4%. In narrower gaps the spin reaches further, and the errors are larger: for Se⁺ in Si, in PBEsol, 512 sites on a mesh changed the nearest Si's coupling by about 20%, and a weaker one by over a factor of two. Each PAW file was tested on a few small radicals or free ions, against all-electron X2C in PySCF in the same functional, with the coupling's operator by our own code. Each isotope below has VASP's error in a for the worst test with s-like spin, and for the worst with pure p or d spin, whose a comes from polarisation alone, where there was such a test. Those errors are percentages of the all-electron HSE06 value, and a positive one lies on the side away from zero. With p or d spin, much of r²SCAN's and PBEsol's difference from HSE06 in a is this error in the core's treatment, so b and the atoms' spins compare the functionals more fairly. The field gradients weren't tested in that way. Quadrupole couplings of B, Zn, Ga, Ge and In may be somewhat off. Searching 61 defects again, with three times the random moves, found a lower state at 7 of their 183 stable charges (4%).", "definitions": "Couplings are for H = S·A·I, with the state's whole spin S, and include the sign of the isotope's magnetic moment. The isotropic part a is the contact term. The axial part b is half of the dipolar principal value of largest size, so an axial tensor has a + 2b along its axis and a − b across it. At g = 2, 28.0 MHz splits a line by 1 mT. Vzz is the electric field gradient's principal value of largest size, and η is |Vxx − Vyy|/|Vzz|. In the methods other than HSE06, b and Vzz are from the principal values whose axes lie nearest to HSE06's. An atom's spin is the net spin, in electrons, of all the space that is nearer to it than to any other atom, so a vacancy's is shared among its neighbours. The parts by angular momentum are those within its PAW sphere, which misses much of a diffuse orbital and can take in some of a neighbour's. Places are in Å from the defect's middle. They and the axes are in the Cartesian frame of the primitive cell below. A small v is a vacancy.", "notes": ["In the search this charge was never the lowest, at any Fermi level in the gap, so it would be seen only out of equilibrium, as after light or irradiation."], "structure_in_HSE06": {"in_words": "One Zn lies between the sites, with 3 O at 2.00 to 2.07 Å. A 6-fold site of Y is empty, 1.05 Å from the Zn.", "atoms_as_element_x_y_z_spin": ["Zn 0.35 0.29 0.26 0.34", "O 1.25 -1.37 0.91 0.05", "O 1.26 0.74 -1.47 0.07", "O -1.21 1.08 1.38 0.08", "O -1.75 1.37 -1.68 0.00", "O -1.35 -1.84 -2.11 0.00", "O -1.77 -1.99 1.16 0.00", "Y 2.60 -0.22 2.36 0.09", "Y 2.60 2.33 -0.56 0.07", "Y 0.07 2.67 2.33 0.08"]}, "spin_on_all_atoms_by_element": {"HSE06": {"O": 0.38, "Y": 0.28, "Zn": 0.34}, "DD-PBE0": {"O": 0.38, "Y": 0.28, "Zn": 0.34}, "r²SCAN": {"O": 0.39, "Y": 0.27, "Zn": 0.34}, "PBEsol": {"O": 0.41, "Y": 0.28, "Zn": 0.31}}, "isotopes": {"⁶⁷Zn": {"I": "5/2", "γ/2π_MHz/T": 2.669, "Q_barn": 0.122, "natural_abundance_percent": 4.1, "tests_on_radicals": {"with s-like spin": {"all_electron_a_in_HSE06_MHz": 577, "VASP's_error_percent": {"HSE06": -2, "r²SCAN": -1, "PBEsol": 0}}, "VASP's_error_in_b_in_HSE06_percent": 3}}, "¹⁷O": {"I": "5/2", "γ/2π_MHz/T": -5.774, "Q_barn": -0.0256, "natural_abundance_percent": 0.038, "tests_on_radicals": {"with s-like spin": {"all_electron_a_in_HSE06_MHz": -275, "VASP's_error_percent": {"HSE06": 3, "r²SCAN": 15, "PBEsol": 6}}, "with pure p spin": {"all_electron_a_in_HSE06_MHz": -58.8, "VASP's_error_percent": {"HSE06": 5, "r²SCAN": 69, "PBEsol": 19}}, "VASP's_error_in_b_in_HSE06_percent": 2}}, "⁸⁹Y": {"I": "1/2", "γ/2π_MHz/T": -2.095, "natural_abundance_percent": 100.0, "tests_on_radicals": {"with pure d spin": "none", "with s-like spin": {"all_electron_a_in_HSE06_MHz": -782, "VASP's_error_percent": {"HSE06": 3, "r²SCAN": 4, "PBEsol": 3}}, "VASP's_error_in_b_in_HSE06_percent": 8}}}, "about_the_shells": "No symmetry was imposed on the runs. The approximate point group has those of the crystal's operations that keep the nearby atoms within 0.07 Å (0.2 Å in a flexible network, if its bonds match), and the main spins and their couplings within 15%, in HSE06 or on a mesh if one was run. Spins and tensors are averaged over it, since the supercell and its k-point often have less symmetry than the defect. Where they split like nuclei by more than that, the group found is too low. A shell is the nuclei of one element that lie about as far from the defect's middle and whose principal values match within about 5% of the largest, by symmetry or by chance. Its values are their mean, and its place, neighbours and axis are those of one of them. Only the defect's own atoms, those with the most spin and the most strongly coupled are given, and none that lies nearly as close to the defect's image in the next cell. The values are for one frozen structure, whose spin can be gathered on fewer atoms than ESR finds. A real centre that hops or tunnels between like distortions shows their average, and one on another of the host's sites may differ.", "approximate_point_group": "C1", "shells": [{"nucleus": "⁶⁷Zn", "count": 1, "role": "the defect's own and the one with the most spin in HSE06", "place_Å": "0.35 0.29 0.26", "neighbours": "3 O at 2.00 to 2.07 Å", "spin_on_each_atom": {"HSE06": 0.342, "DD-PBE0": 0.343, "r²SCAN": 0.338, "PBEsol": 0.306}, "spin_in_its_sphere_in_HSE06": {"s": 0.069, "p": 0.055, "d": 0.015}, "isotropic_a_MHz": {"HSE06": 305, "DD-PBE0": 304, "r²SCAN": 326, "PBEsol": 315}, "axial_b_MHz": {"HSE06": 12.0, "DD-PBE0": 12.1, "r²SCAN": 12.3, "PBEsol": 10.4}, "principal_values_in_HSE06_MHz": [329, 295, 291], "axis_of_b_in_HSE06": "0.55 0.67 0.50", "quadrupole_coupling_eQVzz/h_MHz": {"HSE06": 21.9, "DD-PBE0": 21.8, "r²SCAN": 21.9, "PBEsol": 24.8}, "η_in_HSE06": 0.33}, {"nucleus": "¹⁷O", "count": 1, "place_Å": "-1.21 1.08 1.38", "from_the_nearest_atom_with_the_most_spin_Å": 2.07, "neighbours": "1 Zn at 2.07 Å and 3 Y at 2.23 to 2.30 Å", "spin_on_each_atom": {"HSE06": 0.079, "DD-PBE0": 0.08, "r²SCAN": 0.082, "PBEsol": 0.083}, "spin_in_its_sphere_in_HSE06": {"s": 0.007, "p": 0.053}, "isotropic_a_MHz": {"HSE06": -64.7, "DD-PBE0": -65.1, "r²SCAN": -69.2, "PBEsol": -64.0}, "core's_part_of_a_in_HSE06_MHz": 8.08, "axial_b_MHz": {"HSE06": -10.7, "DD-PBE0": -10.8, "r²SCAN": -11.2, "PBEsol": -10.6}, "principal_values_in_HSE06_MHz": [-86.0, -54.3, -53.7], "axis_of_b_in_HSE06": "0.89 -0.14 -0.42", "quadrupole_coupling_eQVzz/h_MHz": {"HSE06": -3.0, "DD-PBE0": -3.01, "r²SCAN": -3.11, "PBEsol": -3.14}, "η_in_HSE06": 0.27}, {"nucleus": "¹⁷O", "count": 1, "place_Å": "1.26 0.74 -1.47", "from_the_nearest_atom_with_the_most_spin_Å": 2.01, "neighbours": "1 Zn at 2.01 Å and 3 Y at 2.23 to 2.29 Å", "spin_on_each_atom": {"HSE06": 0.07, "DD-PBE0": 0.071, "r²SCAN": 0.073, "PBEsol": 0.073}, "spin_in_its_sphere_in_HSE06": {"s": 0.007, "p": 0.047}, "isotropic_a_MHz": {"HSE06": -56.9, "DD-PBE0": -57.4, "r²SCAN": -60.1, "PBEsol": -55.2}, "core's_part_of_a_in_HSE06_MHz": 7.31, "axial_b_MHz": {"HSE06": -9.75, "DD-PBE0": -9.85, "r²SCAN": -10.2, "PBEsol": -9.71}, "principal_values_in_HSE06_MHz": [-76.4, -47.5, -46.8], "axis_of_b_in_HSE06": "-0.29 0.03 0.96", "quadrupole_coupling_eQVzz/h_MHz": {"HSE06": -2.15, "DD-PBE0": -2.14, "r²SCAN": -2.16, "PBEsol": -2.3}, "η_in_HSE06": 0.3}, {"nucleus": "¹⁷O", "count": 1, "place_Å": "1.25 -1.37 0.91", "from_the_nearest_atom_with_the_most_spin_Å": 2.0, "neighbours": "1 Zn at 2.00 Å and 3 Y at 2.24 to 2.29 Å", "spin_on_each_atom": {"HSE06": 0.05, "DD-PBE0": 0.05, "r²SCAN": 0.051, "PBEsol": 0.052}, "spin_in_its_sphere_in_HSE06": {"s": 0.005, "p": 0.032}, "isotropic_a_MHz": {"HSE06": -40.6, "DD-PBE0": -40.7, "r²SCAN": -43.0, "PBEsol": -41.1}, "core's_part_of_a_in_HSE06_MHz": 4.92, "axial_b_MHz": {"HSE06": -6.8, "DD-PBE0": -6.87, "r²SCAN": -7.17, "PBEsol": -6.79}, "principal_values_in_HSE06_MHz": [-54.2, -34.0, -33.6], "axis_of_b_in_HSE06": "-0.19 0.97 -0.14", "quadrupole_coupling_eQVzz/h_MHz": {"HSE06": -2.55, "DD-PBE0": -2.54, "r²SCAN": -2.54, "PBEsol": -2.69}, "η_in_HSE06": 0.13}, {"nucleus": "⁸⁹Y", "count": 1, "place_Å": "2.60 -0.22 2.36", "from_the_nearest_atom_with_the_most_spin_Å": 3.12, "neighbours": "6 O at 2.29 to 2.32 Å", "spin_on_each_atom": {"HSE06": 0.09, "DD-PBE0": 0.089, "r²SCAN": 0.088, "PBEsol": 0.089}, "spin_in_its_sphere_in_HSE06": {"s": 0.006, "p": 0.013, "d": 0.055, "f": 0.003}, "isotropic_a_MHz": {"HSE06": -26.3, "DD-PBE0": -26.3, "r²SCAN": -23.3, "PBEsol": -30.0}, "axial_b_MHz": {"HSE06": -1.55, "DD-PBE0": -1.59, "r²SCAN": -1.54, "PBEsol": -1.39}, "principal_values_in_HSE06_MHz": [-29.4, -24.9, -24.7], "axis_of_b_in_HSE06": "0.60 -0.52 0.61"}, {"nucleus": "⁸⁹Y", "count": 1, "place_Å": "0.07 2.67 2.33", "from_the_nearest_atom_with_the_most_spin_Å": 3.17, "neighbours": "6 O at 2.25 to 2.35 Å", "spin_on_each_atom": {"HSE06": 0.08, "DD-PBE0": 0.08, "r²SCAN": 0.075, "PBEsol": 0.073}, "spin_in_its_sphere_in_HSE06": {"s": 0.005, "p": 0.016, "d": 0.04, "f": 0.005}, "isotropic_a_MHz": {"HSE06": -21.0, "DD-PBE0": -21.2, "r²SCAN": -17.5, "PBEsol": -21.5}, "axial_b_MHz": {"HSE06": -2.28, "DD-PBE0": -2.32, "r²SCAN": -2.42, "PBEsol": -1.97}, "principal_values_in_HSE06_MHz": [-25.6, -19.0, -18.5], "axis_of_b_in_HSE06": "-0.42 0.58 0.70"}, {"nucleus": "¹⁷O", "count": 1, "place_Å": "1.66 3.64 1.01", "from_the_nearest_atom_with_the_most_spin_Å": 3.67, "neighbours": "4 Y at 2.22 to 2.29 Å", "spin_on_each_atom": {"HSE06": 0.057, "DD-PBE0": 0.057, "r²SCAN": 0.055, "PBEsol": 0.052}, "spin_in_its_sphere_in_HSE06": {"s": 0.002, "p": 0.016}, "isotropic_a_MHz": {"HSE06": -16.8, "DD-PBE0": -17.2, "r²SCAN": -18.7, "PBEsol": -14.6}, "core's_part_of_a_in_HSE06_MHz": 2.6, "axial_b_MHz": {"HSE06": -3.8, "DD-PBE0": -3.89, "r²SCAN": -4.24, "PBEsol": -3.4}, "principal_values_in_HSE06_MHz": [-24.4, -13.2, -12.8], "axis_of_b_in_HSE06": "0.24 0.96 0.12", "quadrupole_coupling_eQVzz/h_MHz": {"HSE06": -0.9, "DD-PBE0": -0.9, "r²SCAN": -0.95, "PBEsol": -0.89}, "η_in_HSE06": 0.75}, {"nucleus": "⁸⁹Y", "count": 1, "place_Å": "2.60 2.33 -0.56", "from_the_nearest_atom_with_the_most_spin_Å": 3.15, "neighbours": "6 O at 2.25 to 2.36 Å", "spin_on_each_atom": {"HSE06": 0.075, "DD-PBE0": 0.075, "r²SCAN": 0.07, "PBEsol": 0.069}, "spin_in_its_sphere_in_HSE06": {"s": 0.004, "p": 0.015, "d": 0.039, "f": 0.004}, "isotropic_a_MHz": {"HSE06": -18.4, "DD-PBE0": -18.5, "r²SCAN": -15.0, "PBEsol": -18.9}, "axial_b_MHz": {"HSE06": -2.3, "DD-PBE0": -2.34, "r²SCAN": -2.43, "PBEsol": -2.03}, "principal_values_in_HSE06_MHz": [-23.0, -16.3, -15.9], "axis_of_b_in_HSE06": "0.71 0.56 -0.43"}], "agreement_between_methods": {"about": "Each is against HSE06. The overlap is 1 − Σ|s − s′|/Σ(|s| + |s′|) over all atoms, and is 1 where their spins are the same. The counts and the mean are over the shells above that have a principal value of 5 MHz or more in HSE06, and the mean is of the changes' sizes, in the principal value whose axis lies nearest to that of HSE06's largest. DD-PBE0 has nearly HSE06's share of exact exchange in this host, so their agreement is little test.", "DD-PBE0": {"overlap_of_the_atoms'_spins": 1.0, "shells_with_the_same_sign_of_a": "8 of 8", "same_strongest_shell": true, "mean_change_in_the_largest_principal_value_percent": 1}, "r²SCAN": {"overlap_of_the_atoms'_spins": 0.98, "shells_with_the_same_sign_of_a": "8 of 8", "same_strongest_shell": true, "mean_change_in_the_largest_principal_value_percent": 9}, "PBEsol": {"overlap_of_the_atoms'_spins": 0.94, "shells_with_the_same_sign_of_a": "8 of 8", "same_strongest_shell": true, "mean_change_in_the_largest_principal_value_percent": 4}}, "host_crystal": {"space_group": "Ia-3", "primitive_cell_Å": ["5.3045 5.3045 5.3045", "5.3045 -5.3045 -5.3045", "-5.3045 5.3045 -5.3045"], "supercell_matrix": [[-1, 1, 0], [0, -1, 1], [1, 2, 1]], "nearest_image_Å": 15}, "run_times": ["a rough start in PBEsol or PBEsol+U, an HSE06 relaxation, and the couplings in HSE06 and then in the three other methods, in VASP (160 atoms): 6,840 s on 32 vCPUs (AMD EPYC)."]}